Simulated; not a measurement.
{"material": "Al0.83Sc0.17N with Y on 8.33% of the cation sites, stress-free", "series": ["Wurtzites with 4 Y on cation sites, in a cell of 48 formula units, stress-free: the host changes", "Al0.83Sc0.17N with 4 X on cation sites, in a cell of 48 formula units, stress-free: the element X changes", "Al0.83Sc0.17N with n Y on cation sites, in a cell of 48 formula units, stress-free: the number n changes"], "method": "Plane-wave PAW DFT in our DFT code, with static nuclei, in a neutral periodic cell of 48 formula units, Al36Sc8Y4N48. Structures were searched with the learned potential PET-MAD, which also proposed the steps, and relaxed on r²SCAN+rVV10's forces at the k-point (¼, ¼, ¼). Values in r²SCAN, PBEsol and LDA are each relaxed again in that functional, on its own lattice, and HSE06's are single points on the r²SCAN+rVV10 structures. Energies, gaps and charges are taken on four k-points that include Γ, after a search for lower electronic states, which also tries spin in the main method, and in the others if the gap is narrow. A gap is between the last filled and the first empty level there, a defect's included. The smooth cutoff is centred at 570 eV, or 510 eV in HSE06. The cell's size and c/a are free, and it keeps its hexagonal or cubic shape. The cations are in one fixed quasi-random arrangement. Coordinations are Hoppe's effective ones, with their weighted bond lengths. The layered structure is the wurtzite's own cell, relaxed with each column's mean buckling held at zero, so it needn't be a minimum. Rock salt and zinc blende have a quasi-random arrangement of their own. Two cells' levels are lined up by the mean electrostatic potential at their N atoms. There is no vibrational, surface or interface energy.", "known_errors": ["The checks against measurements give mean differences, for r²SCAN+rVV10 unless another method is named. Our marks were set beforehand. A value's is in brackets, and changes between compositions or stresses have to be within 50% of their size, with 80% going the right way.", "The lattice constant a, against AlScN and GaScN films: 0.8% off on 13 values (mark 1%); the changes are 31% off; 9 of 9 go the right way. This met our marks.", "The ratio c/a, against AlScN, AlBN, GaScN and ZnMgO films: 0.9% off on 20 values (mark 1.5%); the changes are 33% off; 12 of 12 go the right way. This met our marks.", "The HSE06 gap, against AlScN, AlBN, AlYN and ZnMgO films: 12% off on 13 values (mark 10%); the changes are 39% off; 7 of 8 go the right way. This missed our marks.", "The dopant's share past which rock salt is lower than wurtzite, against where it first appears in films: 33% off on 4 values (mark 25%). This missed our marks. It's 49% against 35 to 40% in AlScN, 37% against 58% in ZnMgO, and 19% against 30% in AlCrN.", "Other dopants weren't checked, nor the effects of vacancies or strain.", "VASP's r²SCAN+rVV10 differs by 1% on 7 energies (of 339 meV per formula unit on average).", "In undoped crystals, on 33 energies (of 350 meV per formula unit on average), the differences from the RPA are 3% for r²SCAN+rVV10, 5% for r²SCAN, 9% for PBEsol, 6% for LDA and 4% for HSE06.", "A doped cell's stress-free phases are searched twice, the second time harder. So a lower form may remain.", "Another quasi-random arrangement of the dopants changed 36 energies between phases by 5% on average, and 27 meV per formula unit at most."], "energy_over_the_wurtzite_phase_meV_per_formula_unit": {"layered hexagonal (held flat)": {"r²SCAN+rVV10": 152.8, "r²SCAN": 162.7, "PBEsol": 112.4, "LDA": 107.6, "HSE06": 148.6, "methods_agree_on_the_sign": "yes"}, "rock salt": {"r²SCAN+rVV10": 230.1, "r²SCAN": 273.8, "PBEsol": 142.5, "LDA": 127.6, "HSE06": 231.6, "methods_agree_on_the_sign": "yes"}, "zinc blende": {"r²SCAN+rVV10": 90.0, "r²SCAN": 89.4, "PBEsol": 85.6, "LDA": 88.2, "HSE06": 94.5, "methods_agree_on_the_sign": "yes"}}, "lowest_of_these": {"r²SCAN+rVV10": "wurtzite", "r²SCAN": "wurtzite", "PBEsol": "wurtzite", "LDA": "wurtzite", "HSE06": "wurtzite"}, "changes": {"from": "AlN with Sc on 16.7% of the cation sites, stress-free", "the layered hexagonal (held flat) phase's energy over the wurtzite phase's, in meV per formula unit": {"r²SCAN+rVV10": 10.1, "r²SCAN": 9.4, "PBEsol": 7.1, "LDA": 9.6, "HSE06": 8.0, "methods_agree_on_the_sign": "yes"}, "the rock salt phase's energy over the wurtzite phase's, in meV per formula unit": {"r²SCAN+rVV10": 23.7, "r²SCAN": 23.7, "PBEsol": 24.1, "LDA": 28.0, "HSE06": 27.3, "methods_agree_on_the_sign": "yes"}, "the zinc blende phase's energy over the wurtzite phase's, in meV per formula unit": {"r²SCAN+rVV10": 13.9, "r²SCAN": 13.6, "PBEsol": 14.9, "LDA": 15.6, "HSE06": 14.2, "methods_agree_on_the_sign": "yes"}, "the wurtzite phase's gap, in eV": {"r²SCAN+rVV10": -0.42, "r²SCAN": -0.41, "PBEsol": -0.38, "LDA": -0.38, "HSE06": -0.47, "methods_agree_on_the_sign": "yes"}, "the wurtzite phase's last filled and first empty levels, in eV": {"HSE06": [0.11, -0.37]}}, "phases": {"wurtzite": {"search": "PET-MAD relaxed 51 starts, of which 51 kept this phase, and r²SCAN+rVV10 refined 2.", "r²SCAN+rVV10": {"a_A": 3.245, "c_A": 5.033, "c_over_a": 1.551, "mean_u": 0.3912, "least_and_most_buckling_of_a_column_A": [0.29, 0.65], "volume_per_cation_site_A3": 22.95, "by_element": {"Al": {"coordination": 4.0, "bond_A": 1.908, "bader_charge_e": 2.49}, "Y": {"coordination": 4.1, "bond_A": 2.195, "bader_charge_e": 1.96}, "Sc": {"coordination": 3.9, "bond_A": 2.075, "bader_charge_e": 1.88}, "N": {"coordination": 3.7, "bond_A": 1.936, "bader_charge_e": -2.35}}}, "r²SCAN": {"a_A": 3.249, "c_A": 5.045}, "PBEsol": {"a_A": 3.252, "c_A": 5.023}, "LDA": {"a_A": 3.227, "c_A": 4.977}, "gap_eV": {"r²SCAN+rVV10": 3.84, "r²SCAN": 3.87, "PBEsol": 3.36, "LDA": 3.35, "HSE06": 4.69}}, "layered hexagonal (held flat)": {"r²SCAN+rVV10": {"a_A": 3.417, "c_A": 4.315, "c_over_a": 1.263, "mean_u": 0.5, "least_and_most_buckling_of_a_column_A": [0.0, 0.0], "volume_per_cation_site_A3": 21.82, "by_element": {"Al": {"coordination": 4.5, "bond_A": 1.972, "bader_charge_e": 2.51}, "Y": {"coordination": 4.9, "bond_A": 2.211, "bader_charge_e": 1.94}, "Sc": {"coordination": 4.8, "bond_A": 2.105, "bader_charge_e": 1.88}, "N": {"coordination": 4.4, "bond_A": 2.002, "bader_charge_e": -2.36}}}, "r²SCAN": {"a_A": 3.421, "c_A": 4.323}, "PBEsol": {"a_A": 3.425, "c_A": 4.304}, "LDA": {"a_A": 3.399, "c_A": 4.263}, "gap_eV": {"r²SCAN+rVV10": 2.2, "r²SCAN": 2.22, "PBEsol": 1.79, "LDA": 1.74, "HSE06": 3.0}, "last_filled_and_first_empty_levels'_shifts_from_the_wurtzite_phase_eV": {"HSE06": [1.26, -0.43]}}, "rock salt": {"search": "PET-MAD relaxed 51 starts, of which 51 kept this phase, and r²SCAN+rVV10 refined 2.", "r²SCAN+rVV10": {"a_A": 4.218, "volume_per_cation_site_A3": 18.76, "by_element": {"Al": {"coordination": 5.8, "bond_A": 2.064, "bader_charge_e": 2.52}, "Sc": {"coordination": 5.8, "bond_A": 2.163, "bader_charge_e": 1.89}, "Y": {"coordination": 5.9, "bond_A": 2.252, "bader_charge_e": 1.97}, "N": {"coordination": 5.7, "bond_A": 2.088, "bader_charge_e": -2.37}}}, "r²SCAN": {"a_A": 4.224}, "PBEsol": {"a_A": 4.219}, "LDA": {"a_A": 4.184}, "gap_eV": {"r²SCAN+rVV10": 1.91, "r²SCAN": 1.93, "PBEsol": 1.44, "LDA": 1.36, "HSE06": 2.71}, "last_filled_and_first_empty_levels'_shifts_from_the_wurtzite_phase_eV": {"HSE06": [1.1, -0.88]}}, "zinc blende": {"search": "PET-MAD relaxed 51 starts, of which 51 kept this phase, and r²SCAN+rVV10 refined 2.", "r²SCAN+rVV10": {"a_A": 4.52, "volume_per_cation_site_A3": 23.08, "by_element": {"Al": {"coordination": 4.0, "bond_A": 1.91, "bader_charge_e": 2.48}, "Sc": {"coordination": 4.0, "bond_A": 2.071, "bader_charge_e": 1.86}, "Y": {"coordination": 4.0, "bond_A": 2.198, "bader_charge_e": 1.95}, "N": {"coordination": 3.8, "bond_A": 1.938, "bader_charge_e": -2.33}}}, "r²SCAN": {"a_A": 4.526}, "PBEsol": {"a_A": 4.524}, "LDA": {"a_A": 4.487}, "gap_eV": {"r²SCAN+rVV10": 3.3, "r²SCAN": 3.33, "PBEsol": 2.8, "LDA": 2.81, "HSE06": 4.05}, "last_filled_and_first_empty_levels'_shifts_from_the_wurtzite_phase_eV": {"HSE06": [-0.05, -0.69]}}}, "r²SCAN+rVV10_structure_of_the_wurtzite_phase": {"cell_A": [[9.736, 0.0, 0.0], [0.0, 11.242, 0.0], [0.0, 0.0, 10.065]], "fractional_positions": {"Al": "0.0052 0.0003 0.0014; 0.1654 0.2443 0.0076; 0.0000 0.1596 0.2508; 0.1632 0.4016 0.2549; 0.9961 0.9973 0.5003; 0.1616 0.2408 0.4970; 0.0012 0.1501 0.7493; 0.0067 0.4945 0.0102; 0.1688 0.7569 0.9961; 0.1652 0.9263 0.2492; 0.9988 0.5049 0.5047; 0.1607 0.7569 0.5088; 0.9982 0.6766 0.7551; 0.1645 0.9200 0.7529; 0.3277 0.0008 0.0038; 0.4940 0.2470 0.0005; 0.3346 0.1700 0.2492; 0.5032 0.4056 0.2598; 0.5038 0.2420 0.4992; 0.3324 0.1530 0.7516; 0.3274 0.4914 0.0191; 0.4973 0.7621 0.9996; 0.5033 0.9266 0.2512; 0.5047 0.7583 0.5045; 0.4978 0.9202 0.7510; 0.8389 0.2433 0.0035; 0.6656 0.1630 0.2522; 0.6710 0.9982 0.5035; 0.8342 0.2367 0.5007; 0.6666 0.1575 0.7477; 0.8353 0.7634 0.9946; 0.8312 0.9272 0.2522; 0.6675 0.5052 0.5079; 0.8351 0.7537 0.5108; 0.6685 0.6853 0.7485; 0.8385 0.9185 0.7491", "Y": "0.1709 0.4074 0.7492; 0.0011 0.6756 0.2417; 0.8368 0.4085 0.7369; 0.6598 0.5055 0.9882", "Sc": "0.3320 0.0002 0.4911; 0.4960 0.4079 0.7354; 0.3364 0.6763 0.2374; 0.3322 0.5017 0.4746; 0.3372 0.6727 0.7477; 0.6674 0.0009 0.9914; 0.8322 0.4063 0.2550; 0.6640 0.6780 0.2526", "N": "0.9998 0.0010 0.1914; 0.1647 0.2405 0.1962; 0.9980 0.1597 0.4390; 0.1474 0.4052 0.4479; 0.0012 0.9929 0.6894; 0.1659 0.2186 0.6838; 0.0035 0.1631 0.9417; 0.1676 0.4115 0.9698; 0.0103 0.4857 0.1968; 0.1773 0.7755 0.1788; 0.9984 0.6699 0.4608; 0.1505 0.9135 0.4371; 0.0059 0.5232 0.6898; 0.1561 0.7611 0.6989; 0.0002 0.6665 0.9535; 0.1669 0.9204 0.9424; 0.3341 0.0065 0.1998; 0.5025 0.2462 0.1928; 0.3340 0.1801 0.4356; 0.5182 0.4063 0.4521; 0.3318 0.9931 0.6978; 0.4987 0.2255 0.6865; 0.3296 0.1631 0.9449; 0.4706 0.4044 0.9427; 0.3332 0.4830 0.2167; 0.5015 0.7724 0.1850; 0.3326 0.6890 0.4505; 0.5155 0.9161 0.4395; 0.3399 0.5068 0.6751; 0.5107 0.7646 0.6905; 0.3353 0.6607 0.9657; 0.4821 0.9188 0.9391; 0.6660 0.0050 0.1982; 0.8333 0.2305 0.1925; 0.6678 0.1616 0.4423; 0.8324 0.4129 0.4730; 0.6675 0.9948 0.6995; 0.8358 0.2168 0.6851; 0.6660 0.1817 0.9367; 0.8534 0.4057 0.9612; 0.6543 0.4980 0.2079; 0.8225 0.7750 0.1799; 0.6694 0.6699 0.4599; 0.8329 0.9165 0.4449; 0.6577 0.5216 0.7038; 0.8359 0.7572 0.6986; 0.6658 0.6986 0.9380; 0.8513 0.9205 0.9354"}}, "run_times": ["one phase's search with PET-MAD, and its r²SCAN+rVV10 relaxations in our DFT code (96 atoms): 154 s on 4 vCPUs (AMD EPYC).", "one phase's search with PET-MAD, and its r²SCAN+rVV10 relaxations in our DFT code, 5 runs (96 atoms): 120 to 220 s each on 8 vCPUs (AMD EPYC).", "one route's r²SCAN+rVV10 relaxations and elastic bands in our DFT code, with starts and steps from PET-MAD (96 atoms): 762 s on 8 vCPUs (AMD EPYC).", "r²SCAN+rVV10 single points in our DFT code, with a search for lower electronic states and Bader charges (96 atoms): 418 s on 16 vCPUs (AMD EPYC).", "the phases, bands and saddle relaxed again in r²SCAN, in our DFT code, with steps from PET-MAD (96 atoms): 448 s on 8 vCPUs (AMD EPYC).", "r²SCAN single points in our DFT code, with a search for lower electronic states (96 atoms): 204 s on 16 vCPUs (AMD EPYC).", "the phases, bands and saddle relaxed again in PBEsol, in our DFT code, with steps from PET-MAD (96 atoms): 468 s on 8 vCPUs (AMD EPYC).", "PBEsol single points in our DFT code, with a search for lower electronic states (96 atoms): 53 s on 16 vCPUs (AMD EPYC).", "the phases, bands and saddle relaxed again in LDA, in our DFT code, with steps from PET-MAD (96 atoms): 591 s on 8 vCPUs (AMD EPYC).", "LDA single points in our DFT code, with a search for lower electronic states (96 atoms): 47 s on 16 vCPUs (AMD EPYC).", "HSE06 single points in our DFT code, with a search for lower electronic states (96 atoms): 50 s on one H200."]}